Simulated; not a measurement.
{"formula": "Mn2NbV3(PO4)6", "space_group": "P1", "property": "band gap", "method": {"name": "HSE06, without phonons or spin–orbit coupling", "program": "dft", "known_error": "In our tests on 44 magnetic insulators of 3d metals, HSE06 missed the measured gap, mostly an edge of absorption, by 0.7 eV on average, and was usually too wide."}, "notes": ["Whether the gap is direct is judged in the zone of the magnetic cell, which is twice as large as the crystal's primitive cell and folds its bands.", "Excitations within a partly filled d shell can absorb light far below this gap.", "The remaining notes are on the crystal's structure and ground state.", "r²SCAN+U can choose the wrong magnetic order, or give one to a crystal that really has none.", "With a U, an order of the d orbitals can distort a crystal far more than it really does."], "caution": "The crystal's structure or ground state is in some doubt; see the notes after the results.", "values": {"band_gap_eV": 2.69, "gap_type": "direct", "least_direct_gap_eV": 2.69, "sizes_of_the_largest_moments_within_atomic_spheres_μB": {"Mn": 4.34, "V": 1.53}}, "structure": {"cell": {"a": 8.579, "b": 8.595, "c": 8.612, "alpha": 119.6, "beta": 90.27, "gamma": 119.86}, "sites": [["Mn", "1a", 0, 0, 0], ["Mn", "1a", 0.4971, 0.0063, 0.5045], ["Nb", "1a", 0.8531, 0.2975, 0.1502], ["V", "1a", 0.1392, 0.7205, 0.8632], ["V", "1a", 0.3531, 0.2908, 0.6462], ["V", "1a", 0.6396, 0.7273, 0.3638], ["P", "1a", 0.0398, 0.8099, 0.2591], ["P", "1a", 0.2512, 0.5102, 0.4677], ["P", "1a", 0.448, 0.2189, 0.9624], ["P", "1a", 0.5347, 0.7955, 0.0449], ["P", "1a", 0.7434, 0.513, 0.5526], ["P", "1a", 0.9562, 0.2188, 0.7533], ["O", "1a", 0.0552, 0.8374, 0.0962], ["O", "1a", 0.0863, 0.3383, 0.2684], ["O", "1a", 0.1139, 0.1947, 0.699], ["O", "1a", 0.1823, 0.6181, 0.6181], ["O", "1a", 0.2321, 0.97, 0.4172], ["O", "1a", 0.2573, 0.0341, 0.9413], ["O", "1a", 0.303, 0.3771, 0.4921], ["O", "1a", 0.3833, 0.8275, 0.0098], ["O", "1a", 0.4113, 0.6869, 0.4491], ["O", "1a", 0.4437, 0.1877, 0.7703], ["O", "1a", 0.4909, 0.4339, 0.1202], ["O", "1a", 0.5069, 0.5888, 0.8864], ["O", "1a", 0.554, 0.8297, 0.2398], ["O", "1a", 0.5835, 0.3247, 0.5565], ["O", "1a", 0.6122, 0.2002, 0.0111], ["O", "1a", 0.6859, 0.6316, 0.5122], ["O", "1a", 0.7352, 0.9882, 0.0734], ["O", "1a", 0.7618, 0.0444, 0.5948], ["O", "1a", 0.8109, 0.401, 0.3889], ["O", "1a", 0.883, 0.8283, 0.3225], ["O", "1a", 0.9078, 0.6823, 0.742], ["O", "1a", 0.9327, 0.1831, 0.9178], ["O", "1a", 0.9876, 0.5778, 0.19], ["O", "1a", 0.9973, 0.4402, 0.826]], "relaxed_in": "r²SCAN+U (U = 1.7 eV on Mn and 1 eV on V)", "starting_structure": "a calculated one from the Materials Project"}, "ground_state": {"method": "r²SCAN+U", "program": "dft", "energy_above_hull_meV_per_atom": 15, "band_gap_eV": 1.49, "magnetic_order": "antiferromagnetic"}, "notes_on_the_results": {"notes": ["The remaining notes are on the crystal's structure and ground state.", "The crystal's relaxation began in space group R3 with 36 atoms in the primitive cell, and didn't keep that symmetry."]}, "run_times": {"this_property": ["HSE06 single point with band energies (72 atoms, 4 k-points, bands at 5 k-points, spin-polarised): 2.9 min on 32 vCPUs (AMD EPYC)."]}}